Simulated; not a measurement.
{"material": "amorphous Si₅₅Ca₃₆Mg₉ oxide", "family": "silicate glasses and oxynitrides", "design": {"base": "Si", "second": "Mg", "second_percent": 9, "third": "Ca", "third_percent": 36, "fourth": null, "fourth_percent": 0, "nitrogen": 0}, "nominal_atomic_percent": {"Ca": 14.12, "Mg": 3.53, "O": 60.78, "Si": 21.57}, "method": "One cell of this glass, which learned potentials quenched from the melt and DFT then relaxed. One cell's values scatter about the glass's. Springs kept the hot anions from pairing. So fast a quench leaves more disorder than a real glass has, and the composition may really crystallise or unmix. VASP then calculated the cells in r²SCAN+rVV10 at one k-point, without spin. A learned potential proposes how the ions follow a strain or a field, and directions in which it slides are pinned. That can leave one cell's modulus a fifth too high. The moduli are Voigt's averages, an upper bound. Neighbours are counted within 1.32 times the cation's usual distance to its three nearest anions, and their means are over the cations. The mean bond length averages each kind of bond's median. The formation energy is from the elements' crystals and molecules, with no correction. The electrons' responses are plain r²SCAN's. The spectrum is of independent electrons on a finer mesh, with the empty bands raised by HSE06's shift. Tauc's line is fitted where α is 30,000 to 200,000 per cm, and no gap is given where it ends well below the cells' lowest transitions. The index is at 633 nm, from ε∞ in a finite field, with that spectrum's dispersion.", "check_against_measurements": {"summary": "Against measurements on dense films and bulk glasses of oxides and oxynitrides, this method's mean error, and its root-mean-square error in a change, were: density 1% low and 5% (45 cases); Young's modulus 18% low and 21% (29 cases); index 1% high and 3% (34 cases); dielectric constant κ 3% low and 37% (76 cases); Tauc gap 13% low and 23% (31 cases, and 1 with no value). Over amorphous materials of all sorts, they were 1% high and 2% for 50 bond lengths, and 1% high and 13% for 53 coordination numbers. No formation energy or thermal conductivity was compared.", "properties": {"density": {"bar": "met", "least_change_taken_as_resolved": "12%"}, "Young's modulus": {"bar": "missed, with an error in a change of 21% (23% among films), against a bar of 11% and 64% for predicting no change", "least_change_taken_as_resolved": "26%"}, "refractive index": {"bar": "missed, with an error in a change of 4.1% among films, against a bar of 3.5% and 19% for predicting no change", "least_change_taken_as_resolved": "7%"}, "dielectric constant κ": {"bar": "missed, with an error in a change of 37% (45% among films), against a bar of 15% and 90% for predicting no change", "least_change_taken_as_resolved": "57%"}, "Tauc gap": {"bar": "missed, with an error in a change of 23%, against a bar of 9% and 39% for predicting no change", "least_change_taken_as_resolved": "26%"}, "mean bond length": {"bar": "missed, with an error in a change of 2.7% among films, against a bar of 2% and 22% for predicting no change", "least_change_taken_as_resolved": "4%"}, "mean coordination number": {"bar": "missed, with an error in a change of 13% (15% among films), against a bar of 10% and 69% for predicting no change", "least_change_taken_as_resolved": "17%"}}}, "atoms_in_the_cell": {"Ca": 14, "Mg": 3, "O": 61, "Si": 22}, "density_g_per_cm3": 2.715, "youngs_modulus_gpa": 68.272, "mean_coordination": 4.821, "mean_bond_length_angstrom": 2.005, "formation_energy_ev_per_atom": -3.14, "bulk_modulus_gpa": 45.462, "shear_modulus_gpa": 27.315, "failures": [], "structure_from_the_learned_potential": {"cubic_cell_side_angstrom": 11.1, "positions_angstrom": {"Ca": [[8.687, 4.585, 6.285], [2.134, 9.852, 0.678], [10.087, 3.491, 10.025], [2.562, 7.205, 4.258], [4.592, 0.812, 2.006], [7.718, 9.406, 0.183], [3.321, 7.946, 9.463], [0.763, 4.36, 2.886], [4.731, 3.67, 10.294], [6.936, 6.02, 0.397], [5.197, 5.041, 3.764], [6.749, 1.663, 6.008], [0.661, 8.782, 6.802], [5.777, 6.098, 7.55]], "Mg": [[7.349, 1.244, 10.694], [6.619, 9.699, 8.28], [10.353, 6.653, 1.21]], "O": [[2.786, 5.333, 2.764], [9.048, 0.825, 2.583], [10.332, 0.116, 6.6], [9.884, 5.348, 4.285], [10.247, 7.326, 8.782], [4.715, 6.738, 5.477], [4.536, 7.096, 2.785], [1.797, 9.308, 4.76], [1.34, 2.889, 10.716], [1.259, 4.99, 9.209], [2.022, 7.213, 7.732], [5.477, 8.486, 7.246], [4.368, 2.814, 3.473], [6.722, 2.556, 9.456], [6.452, 5.087, 9.534], [8.854, 0.027, 10.36], [7.795, 8.359, 9.104], [7.63, 10.875, 7.113], [4.385, 9.388, 4.984], [0.348, 0.476, 10.917], [9.358, 3.391, 2.967], [8.694, 5.704, 1.849], [10.807, 9.822, 9.174], [2.141, 2.786, 5.005], [0.337, 7.114, 5.413], [6.58, 3.934, 7.138], [4.372, 1.784, 5.962], [7.361, 4.736, 4.106], [3.568, 7.259, 0.622], [4.536, 1.446, 10.849], [8.79, 10.148, 4.845], [2.486, 2.217, 7.638], [0.328, 6.782, 2.828], [3.198, 0.486, 4.081], [9.825, 8.19, 0.154], [6.784, 0.485, 1.304], [9.188, 7.789, 3.864], [2.915, 4.848, 0.242], [2.783, 10.873, 6.577], [3.504, 10.131, 10.003], [8.104, 6.546, 7.169], [2.341, 0.948, 1.373], [0.141, 2.802, 6.69], [0.083, 2.248, 1.784], [0.211, 5.024, 0.536], [6.626, 0.764, 3.919], [6.779, 8.355, 4.856], [3.777, 5.55, 8.657], [4.082, 9.616, 1.82], [2.015, 4.708, 6.736], [7.702, 9.649, 2.668], [9.37, 8.841, 6.974], [5.135, 5.013, 1.3], [8.77, 4.152, 8.568], [6.148, 10.624, 9.918], [10.348, 1.461, 8.741], [8.838, 2.527, 0.484], [1.227, 8.135, 10.441], [8.817, 2.262, 6.455], [4.618, 0.711, 8.297], [6.078, 8.02, 0.767]], "Si": [[7.51, 0.234, 2.716], [10.123, 1.671, 7.097], [8.066, 8.924, 4.077], [1.471, 4.549, 10.755], [3.69, 5.781, 1.467], [3.547, 1.066, 7.2], [8.792, 7.674, 8.041], [10.302, 0.153, 9.777], [3.021, 10.258, 5.041], [8.666, 4.848, 3.22], [1.13, 1.633, 0.671], [10.512, 6.893, 4.163], [7.183, 3.874, 8.671], [4.696, 8.167, 1.563], [5.339, 8.234, 5.644], [1.698, 3.146, 6.549], [4.657, 0.164, 9.891], [10.811, 8.329, 9.971], [8.953, 10.314, 6.431], [3.544, 2.027, 4.538], [2.287, 5.667, 8.054], [9.513, 2.195, 1.888]]}}, "structure_relaxed_by_dft": {"cubic_cell_side_angstrom": 11.087, "positions_angstrom": {"Ca": [[8.672, 4.583, 6.266], [2.14, 9.83, 0.698], [10.079, 3.495, 10.02], [2.555, 7.165, 4.281], [4.597, 0.823, 2.002], [7.703, 9.403, 0.189], [3.334, 7.948, 9.456], [0.759, 4.352, 2.872], [4.725, 3.677, 10.289], [6.951, 6.015, 0.387], [5.193, 5.023, 3.757], [6.724, 1.664, 6.021], [0.663, 8.774, 6.807], [5.769, 6.086, 7.546]], "Mg": [[7.341, 1.241, 10.677], [6.609, 9.683, 8.28], [10.358, 6.659, 1.209]], "O": [[2.778, 5.323, 2.762], [9.041, 0.814, 2.574], [10.322, 0.12, 6.594], [9.886, 5.333, 4.272], [10.234, 7.307, 8.779], [4.704, 6.723, 5.472], [4.53, 7.086, 2.788], [1.795, 9.279, 4.748], [1.36, 2.892, 10.697], [1.258, 4.99, 9.185], [2.036, 7.223, 7.726], [5.468, 8.468, 7.25], [4.36, 2.814, 3.46], [6.71, 2.531, 9.421], [6.457, 5.071, 9.524], [8.841, 0.018, 10.333], [7.779, 8.337, 9.104], [7.615, 10.858, 7.107], [4.387, 9.383, 4.987], [0.353, 0.477, 10.891], [9.352, 3.383, 2.956], [8.696, 5.701, 1.845], [10.804, 9.806, 9.149], [2.131, 2.784, 4.994], [0.331, 7.101, 5.43], [6.569, 3.93, 7.12], [4.354, 1.785, 5.954], [7.354, 4.733, 4.104], [3.569, 7.269, 0.624], [4.538, 1.459, 10.844], [8.787, 10.13, 4.84], [2.464, 2.221, 7.63], [0.34, 6.781, 2.832], [3.19, 0.483, 4.074], [9.805, 8.19, 0.153], [6.777, 0.48, 1.3], [9.175, 7.768, 3.863], [2.913, 4.867, 0.241], [2.773, 10.858, 6.57], [3.486, 10.133, 10.006], [8.092, 6.526, 7.162], [2.344, 0.939, 1.375], [0.127, 2.816, 6.676], [0.08, 2.248, 1.758], [0.207, 5.02, 0.532], [6.616, 0.769, 3.924], [6.772, 8.337, 4.861], [3.779, 5.535, 8.647], [4.092, 9.62, 1.832], [2.014, 4.719, 6.716], [7.685, 9.633, 2.671], [9.356, 8.826, 6.973], [5.139, 5.018, 1.29], [8.768, 4.131, 8.548], [6.135, 10.609, 9.915], [10.335, 1.466, 8.727], [8.814, 2.526, 0.475], [1.228, 8.118, 10.444], [8.792, 2.259, 6.434], [4.6, 0.717, 8.293], [6.082, 8.004, 0.774]], "Si": [[7.498, 0.231, 2.718], [10.103, 1.679, 7.084], [8.056, 8.906, 4.077], [1.475, 4.556, 10.736], [3.691, 5.788, 1.472], [3.53, 1.071, 7.196], [8.779, 7.657, 8.036], [10.293, 0.151, 9.756], [3.012, 10.24, 5.032], [8.66, 4.839, 3.213], [1.142, 1.632, 0.657], [10.505, 6.884, 4.168], [7.177, 3.857, 8.653], [4.699, 8.166, 1.571], [5.331, 8.22, 5.645], [1.685, 3.156, 6.535], [4.647, 0.173, 9.887], [10.802, 8.318, 9.96], [8.942, 10.3, 6.426], [3.533, 2.026, 4.525], [2.29, 5.671, 8.04], [9.502, 2.187, 1.877]]}}, "run_times": ["melt and quench on the learned potential PET-MAD-S 1.6, 6 runs (97 to 102 atoms): 3,688 to 5,513 s each on 4 vCPUs (Intel Xeon).", "r²SCAN+rVV10 relaxation in VASP, 6 runs (97 to 102 atoms): 256 to 599 s each on 16 vCPUs (AMD EPYC, Intel Xeon).", "r²SCAN response to a field in VASP, 4 runs (97 to 102 atoms): 799 to 5,297 s each on 16 vCPUs (AMD EPYC, Intel Xeon).", "r²SCAN+rVV10 force constants in VASP, 4 runs (97 to 102 atoms): 527 to 873 s each on 16 vCPUs (AMD EPYC, Intel Xeon).", "r²SCAN+rVV10 elastic constants in VASP, 6 runs (97 to 102 atoms): 700 to 1,202 s each on 16 vCPUs (AMD EPYC, Intel Xeon).", "HSE06 levels in VASP, 4 runs (97 to 102 atoms): 145 to 299 s each on 16 vCPUs (AMD EPYC, Intel Xeon).", "r²SCAN optical spectrum in VASP, 4 runs (97 to 102 atoms): 376 to 685 s each on 16 vCPUs (AMD EPYC, Intel Xeon)."]}